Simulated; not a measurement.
{"series": "Ions by the loss of X from Ni(OH)X, in the gas", "what_changes": "the ligand X", "about": "These values are gathered from the members' own records, and the series may have further members that aren't given here. A pair of members is compared in the methods that have both. The methods disagree on it if two put it in opposite orders, each by more than any stated margin, and it's otherwise too close to tell if one is within that margin. Signs are counted likewise. A percentage is null where the mean size is within the margin. Agreement between methods doesn't show that they're right.", "quantities": [{"quantity": "the threshold at 0 K of dissociative attachment, with the electron on what is lost, in eV", "methods_and_checks": ["A threshold is the least energy that an electron has to bring for the parts at rest, with no barrier or resonance calculated, and a negative one means that the step gives out energy. Single points in PySCF, in a triple-zeta basis with diffuse functions (quadruple zeta for CCSD(T)), on ωB97X-D3(BJ) structures, with a shared spin–orbit shift and, unless the value is vertical, zero-point energy. A member may never have been made. Each ion has the lowest form that any start reached. Other isomers weren't searched for, and may lie lower. Thresholds of attachment aren't checked against measurements."], "members": [{"member": "e⁻ + NiCp(OH) → Ni(OH) + Cp⁻ (X = Cp)", "note": "ωB97M-V is 0.46 eV from CCSD(T) for this value, so the main value is unsure. In the reference determinant of CCSD(T), Ni(OH) is a mixture of spins (⟨S²⟩ is 1.36, against 0.75 for a pure doublet), which makes CCSD(T) and B2GP-PLYP-D3(BJ) less sure. Its own record has more doubts.", "ωB97M-V": 1.65, "PBE0-D3(BJ)": 1.75, "r²SCAN-D4": 1.99, "B2GP-PLYP-D3(BJ)": 1.99, "CCSD(T)": 2.11}, {"member": "e⁻ + Ni(MeCp)(OH) → Ni(OH) + MeCp⁻ (X = MeCp, methylcyclopentadienyl)", "note": "ωB97M-V is 0.47 eV from CCSD(T) for this value, so the main value is unsure. In the reference determinant of CCSD(T), Ni(OH) is a mixture of spins (⟨S²⟩ is 1.36, against 0.75 for a pure doublet), which makes CCSD(T) and B2GP-PLYP-D3(BJ) less sure. Its own record has more doubts.", "ωB97M-V": 1.77, "PBE0-D3(BJ)": 1.87, "r²SCAN-D4": 2.11, "B2GP-PLYP-D3(BJ)": 2.13, "CCSD(T)": 2.24}, {"member": "e⁻ + Ni(EtCp)(OH) → Ni(OH) + EtCp⁻ (X = EtCp, ethylcyclopentadienyl)", "note": "In the reference determinant of B2GP-PLYP-D3(BJ), Ni(OH) is a mixture of spins (⟨S²⟩ is 1.60, against 0.75 for a pure doublet), which makes B2GP-PLYP-D3(BJ) less sure. In B2GP-PLYP-D3(BJ), Ni(OH) slid away from the electronic state that it started in.", "ωB97M-V": 1.73, "PBE0-D3(BJ)": 1.82, "r²SCAN-D4": 2.06, "B2GP-PLYP-D3(BJ)": 2.07}, {"member": "e⁻ + NiF(OH) → Ni(OH) + F⁻ (X = F)", "note": "In the reference determinant of CCSD(T), Ni(OH) is a mixture of spins (⟨S²⟩ is 1.36, against 0.75 for a pure doublet), which makes CCSD(T) and B2GP-PLYP-D3(BJ) less sure. In B2GP-PLYP-D3(BJ), Ni(OH) slid away from the electronic state that it started in.", "ωB97M-V": 1.75, "PBE0-D3(BJ)": 1.84, "r²SCAN-D4": 2.03, "B2GP-PLYP-D3(BJ)": 2.11, "CCSD(T)": 1.91}, {"member": "e⁻ + NiCl(OH) → Ni(OH) + Cl⁻ (X = Cl)", "note": "In the reference determinant of CCSD(T), Ni(OH) is a mixture of spins (⟨S²⟩ is 1.36, against 0.75 for a pure doublet), which makes CCSD(T) and B2GP-PLYP-D3(BJ) less sure. In B2GP-PLYP-D3(BJ), Ni(OH) slid away from the electronic state that it started in.", "ωB97M-V": 0.61, "PBE0-D3(BJ)": 0.74, "r²SCAN-D4": 0.9, "B2GP-PLYP-D3(BJ)": 1.01, "CCSD(T)": 0.76}, {"member": "e⁻ + Ni(OH)2 → Ni(OH) + OH⁻ (X = OH, hydroxo)", "note": "In the reference determinant of CCSD(T), Ni(OH) is a mixture of spins (⟨S²⟩ is 1.36, against 0.75 for a pure doublet), which makes CCSD(T) and B2GP-PLYP-D3(BJ) less sure. In B2GP-PLYP-D3(BJ), Ni(OH) slid away from the electronic state that it started in.", "ωB97M-V": 2.32, "PBE0-D3(BJ)": 2.46, "r²SCAN-D4": 2.61, "B2GP-PLYP-D3(BJ)": 2.69, "CCSD(T)": 2.44}, {"member": "e⁻ + Ni(OH)(acac) → Ni(OH) + acac⁻ (X = acac, acetylacetonato)", "note": "In the reference determinant of B2GP-PLYP-D3(BJ), Ni(OH) is a mixture of spins (⟨S²⟩ is 1.60, against 0.75 for a pure doublet), which makes B2GP-PLYP-D3(BJ) less sure. In B2GP-PLYP-D3(BJ), Ni(OH) slid away from the electronic state that it started in.", "ωB97M-V": 1.42, "PBE0-D3(BJ)": 1.5, "r²SCAN-D4": 1.69, "B2GP-PLYP-D3(BJ)": 1.89}, {"member": "e⁻ + Ni(OH)(hfac) → Ni(OH) + hfac⁻ (X = hfac, hexafluoroacetylacetonato)", "note": "In the reference determinant of B2GP-PLYP-D3(BJ), Ni(OH) is a mixture of spins (⟨S²⟩ is 1.60, against 0.75 for a pure doublet), which makes B2GP-PLYP-D3(BJ) less sure. In B2GP-PLYP-D3(BJ), Ni(OH) slid away from the electronic state that it started in.", "ωB97M-V": 0.32, "PBE0-D3(BJ)": 0.42, "r²SCAN-D4": 0.59, "B2GP-PLYP-D3(BJ)": 0.78}, {"member": "e⁻ + Ni(OH)(Me-amd) → Ni(OH) + Me-amd⁻ (X = Me-amd, N,N'-dimethylacetamidinato)", "note": "In the reference determinant of B2GP-PLYP-D3(BJ), Ni(OH) is a mixture of spins (⟨S²⟩ is 1.60, against 0.75 for a pure doublet), which makes B2GP-PLYP-D3(BJ) less sure. In B2GP-PLYP-D3(BJ), Ni(OH) slid away from the electronic state that it started in.", "ωB97M-V": 1.95, "PBE0-D3(BJ)": 2.08, "r²SCAN-D4": 2.2, "B2GP-PLYP-D3(BJ)": 2.42}, {"member": "e⁻ + Ni(OH)(iPr-amd) → Ni(OH) + iPr-amd⁻ (X = iPr-amd, N,N'-diisopropylacetamidinato)", "note": "In the reference determinant of B2GP-PLYP-D3(BJ), Ni(OH) is a mixture of spins (⟨S²⟩ is 1.60, against 0.75 for a pure doublet), which makes B2GP-PLYP-D3(BJ) less sure. In B2GP-PLYP-D3(BJ), Ni(OH) slid away from the electronic state that it started in.", "ωB97M-V": 1.83, "PBE0-D3(BJ)": 1.98, "r²SCAN-D4": 2.09, "B2GP-PLYP-D3(BJ)": 2.32}, {"member": "e⁻ + Ni(OH)(dmap) → Ni(OH) + dmap⁻ (X = dmap, 1-dimethylamino-2-propoxo)", "note": "In the reference determinant of B2GP-PLYP-D3(BJ), Ni(OH) is a mixture of spins (⟨S²⟩ is 1.60, against 0.75 for a pure doublet), which makes B2GP-PLYP-D3(BJ) less sure. In B2GP-PLYP-D3(BJ), Ni(OH) slid away from the electronic state that it started in.", "ωB97M-V": 2.64, "PBE0-D3(BJ)": 2.7, "r²SCAN-D4": 2.9, "B2GP-PLYP-D3(BJ)": 3.16}, {"member": "e⁻ + Ni(OH)(dmamp) → Ni(OH) + dmamp⁻ (X = dmamp, 1-dimethylamino-2-methyl-2-propoxo)", "note": "In the reference determinant of B2GP-PLYP-D3(BJ), Ni(OH) is a mixture of spins (⟨S²⟩ is 1.60, against 0.75 for a pure doublet), which makes B2GP-PLYP-D3(BJ) less sure. In B2GP-PLYP-D3(BJ), Ni(OH) slid away from the electronic state that it started in.", "ωB97M-V": 2.51, "PBE0-D3(BJ)": 2.58, "r²SCAN-D4": 2.77, "B2GP-PLYP-D3(BJ)": 3.03}], "agreement": {"margin": 0.05, "all methods": {"on_each_member's_sign": {"agree": 12, "disagree": 0}, "on_each_pair's_order": {"agree": 60, "disagree": 1, "too_close_to_tell": 5}}, "PBE0-D3(BJ) against ωB97M-V": {"on_each_member's_sign": {"agree": 12, "disagree": 0}, "on_each_pair's_order": {"agree": 63, "disagree": 0, "too_close_to_tell": 3}, "mean_difference": 0.103, "mean_absolute_difference_as_percent_of_the_mean_size": 6.0, "mean_absolute_difference_in_changes_between_members_as_percent_of_their_mean_size": 4.3}, "r²SCAN-D4 against ωB97M-V": {"on_each_member's_sign": {"agree": 12, "disagree": 0}, "on_each_pair's_order": {"agree": 60, "disagree": 0, "too_close_to_tell": 6}, "mean_difference": 0.287, "mean_absolute_difference_as_percent_of_the_mean_size": 16.8, "mean_absolute_difference_in_changes_between_members_as_percent_of_their_mean_size": 4.8}, "B2GP-PLYP-D3(BJ) against ωB97M-V": {"on_each_member's_sign": {"agree": 12, "disagree": 0}, "on_each_pair's_order": {"agree": 63, "disagree": 0, "too_close_to_tell": 3}, "mean_difference": 0.425, "mean_absolute_difference_as_percent_of_the_mean_size": 24.9, "mean_absolute_difference_in_changes_between_members_as_percent_of_their_mean_size": 10.7}, "CCSD(T) against ωB97M-V": {"on_each_member's_sign": {"agree": 5, "disagree": 0}, "on_each_pair's_order": {"agree": 8, "disagree": 1, "too_close_to_tell": 1}, "mean_difference": 0.272, "mean_absolute_difference_as_percent_of_the_mean_size": 16.8, "mean_absolute_difference_in_changes_between_members_as_percent_of_their_mean_size": 28.5}}}, {"quantity": "the threshold at 0 K of dissociative ionisation, in eV", "methods_and_checks": ["A threshold is the least energy that an electron has to bring for the parts at rest, with no barrier or resonance calculated, and a negative one means that the step gives out energy. Single points in PySCF, in a triple-zeta basis with diffuse functions (quadruple zeta for CCSD(T)), on ωB97X-D3(BJ) structures, with a shared spin–orbit shift and, unless the value is vertical, zero-point energy. A member may never have been made. Each ion has the lowest form that any start reached. Other isomers weren't searched for, and may lie lower. The check that follows covers only the members that are marked as within it. On 16 measured thresholds of dissociative ionisation (of halomethanes, three hydrides and three carbonyls), ωB97M-V is off by a mean of 0.25 eV (2.1%), which passes the limit of 3% that was set beforehand, as do its trends."], "members": [{"member": "e⁻ + NiCp(OH) → Ni(OH)⁺ + Cp + 2 e⁻ (X = Cp)", "note": "ωB97M-V is 0.49 eV from CCSD(T) for this value, so the main value is unsure.", "ωB97M-V": 11.78, "PBE0-D3(BJ)": 11.79, "r²SCAN-D4": 11.98, "B2GP-PLYP-D3(BJ)": 11.89, "CCSD(T)": 12.27}, {"member": "e⁻ + Ni(MeCp)(OH) → Ni(OH)⁺ + MeCp + 2 e⁻ (X = MeCp, methylcyclopentadienyl)", "note": "ωB97M-V is 0.52 eV from CCSD(T) for this value, so the main value is unsure.", "ωB97M-V": 11.73, "PBE0-D3(BJ)": 11.72, "r²SCAN-D4": 11.92, "B2GP-PLYP-D3(BJ)": 11.85, "CCSD(T)": 12.25}, {"member": "e⁻ + Ni(EtCp)(OH) → Ni(OH)⁺ + EtCp + 2 e⁻ (X = EtCp, ethylcyclopentadienyl)", "ωB97M-V": 11.75, "PBE0-D3(BJ)": 11.74, "r²SCAN-D4": 11.94, "B2GP-PLYP-D3(BJ)": 11.86}, {"member": "e⁻ + NiF(OH) → Ni(OH)⁺ + F + 2 e⁻ (X = F)", "ωB97M-V": 13.44, "PBE0-D3(BJ)": 13.37, "r²SCAN-D4": 13.63, "B2GP-PLYP-D3(BJ)": 13.53, "CCSD(T)": 13.61}, {"member": "e⁻ + NiCl(OH) → Ni(OH)⁺ + Cl + 2 e⁻ (X = Cl)", "ωB97M-V": 12.55, "PBE0-D3(BJ)": 12.56, "r²SCAN-D4": 12.78, "B2GP-PLYP-D3(BJ)": 12.58, "CCSD(T)": 12.63}, {"member": "e⁻ + Ni(OH)2 → Ni(OH)⁺ + OH + 2 e⁻ (X = OH, hydroxo)", "ωB97M-V": 12.38, "PBE0-D3(BJ)": 12.34, "r²SCAN-D4": 12.53, "B2GP-PLYP-D3(BJ)": 12.49, "CCSD(T)": 12.57}, {"member": "e⁻ + Ni(OH)(acac) → Ni(OH)⁺ + acac + 2 e⁻ (X = acac, acetylacetonato)", "ωB97M-V": 12.49, "PBE0-D3(BJ)": 12.49, "r²SCAN-D4": 12.71, "B2GP-PLYP-D3(BJ)": 12.76}, {"member": "e⁻ + Ni(OH)(hfac) → Ni(OH)⁺ + hfac + 2 e⁻ (X = hfac, hexafluoroacetylacetonato)", "ωB97M-V": 12.68, "PBE0-D3(BJ)": 12.71, "r²SCAN-D4": 12.92, "B2GP-PLYP-D3(BJ)": 13.01}, {"member": "e⁻ + Ni(OH)(Me-amd) → Ni(OH)⁺ + Me-amd + 2 e⁻ (X = Me-amd, N,N'-dimethylacetamidinato)", "ωB97M-V": 11.99, "PBE0-D3(BJ)": 11.95, "r²SCAN-D4": 12.08, "B2GP-PLYP-D3(BJ)": 12.26}, {"member": "e⁻ + Ni(OH)(iPr-amd) → Ni(OH)⁺ + iPr-amd + 2 e⁻ (X = iPr-amd, N,N'-diisopropylacetamidinato)", "ωB97M-V": 12.08, "PBE0-D3(BJ)": 12.07, "r²SCAN-D4": 12.19, "B2GP-PLYP-D3(BJ)": 12.37}, {"member": "e⁻ + Ni(OH)(dmap) → Ni(OH)⁺ + dmap + 2 e⁻ (X = dmap, 1-dimethylamino-2-propoxo)", "ωB97M-V": 12.8, "PBE0-D3(BJ)": 12.63, "r²SCAN-D4": 12.77, "B2GP-PLYP-D3(BJ)": 13.11}, {"member": "e⁻ + Ni(OH)(dmamp) → Ni(OH)⁺ + dmamp + 2 e⁻ (X = dmamp, 1-dimethylamino-2-methyl-2-propoxo)", "ωB97M-V": 12.8, "PBE0-D3(BJ)": 12.63, "r²SCAN-D4": 12.76, "B2GP-PLYP-D3(BJ)": 13.13}], "agreement": {"margin": 0.05, "all methods": {"on_each_member's_sign": {"agree": 12, "disagree": 0}, "on_each_pair's_order": {"agree": 56, "disagree": 3, "too_close_to_tell": 7}}, "PBE0-D3(BJ) against ωB97M-V": {"on_each_member's_sign": {"agree": 12, "disagree": 0}, "on_each_pair's_order": {"agree": 60, "disagree": 2, "too_close_to_tell": 4}, "mean_difference": -0.0392, "mean_absolute_difference_as_percent_of_the_mean_size": 0.4, "mean_absolute_difference_in_changes_between_members_as_percent_of_their_mean_size": 11.6}, "r²SCAN-D4 against ωB97M-V": {"on_each_member's_sign": {"agree": 12, "disagree": 0}, "on_each_pair's_order": {"agree": 57, "disagree": 2, "too_close_to_tell": 7}, "mean_difference": 0.145, "mean_absolute_difference_as_percent_of_the_mean_size": 1.3, "mean_absolute_difference_in_changes_between_members_as_percent_of_their_mean_size": 17.1}, "B2GP-PLYP-D3(BJ) against ωB97M-V": {"on_each_member's_sign": {"agree": 12, "disagree": 0}, "on_each_pair's_order": {"agree": 61, "disagree": 1, "too_close_to_tell": 4}, "mean_difference": 0.197, "mean_absolute_difference_as_percent_of_the_mean_size": 1.6, "mean_absolute_difference_in_changes_between_members_as_percent_of_their_mean_size": 20.8}, "CCSD(T) against ωB97M-V": {"on_each_member's_sign": {"agree": 5, "disagree": 0}, "on_each_pair's_order": {"agree": 9, "disagree": 0, "too_close_to_tell": 1}, "mean_difference": 0.29, "mean_absolute_difference_as_percent_of_the_mean_size": 2.3, "mean_absolute_difference_in_changes_between_members_as_percent_of_their_mean_size": 28.6}}}, {"quantity": "the threshold at 0 K of dissociative attachment, with the electron on what remains, in eV", "methods_and_checks": ["A threshold is the least energy that an electron has to bring for the parts at rest, with no barrier or resonance calculated, and a negative one means that the step gives out energy. Single points in PySCF, in a triple-zeta basis with diffuse functions (quadruple zeta for CCSD(T)), on ωB97X-D3(BJ) structures, with a shared spin–orbit shift and, unless the value is vertical, zero-point energy. A member may never have been made. Each ion has the lowest form that any start reached. Other isomers weren't searched for, and may lie lower. Thresholds of attachment aren't checked against measurements."], "members": [{"member": "e⁻ + NiCp(OH) → Ni(OH)⁻ + Cp (X = Cp)", "note": "The methods disagree on the spin of Ni(OH)⁻: the singlet is lower in B2GP-PLYP-D3(BJ), by up to 0.42 eV. The relaxed Ni(OH)⁻ is taken as the triplet in every method. ωB97M-V is 0.39 eV from CCSD(T) for this value, so the main value is unsure.", "ωB97M-V": 2.45, "PBE0-D3(BJ)": 2.39, "r²SCAN-D4": 2.5, "B2GP-PLYP-D3(BJ)": 2.65, "CCSD(T)": 2.84}, {"member": "e⁻ + Ni(MeCp)(OH) → Ni(OH)⁻ + MeCp (X = MeCp, methylcyclopentadienyl)", "note": "The methods disagree on the spin of Ni(OH)⁻: the singlet is lower in B2GP-PLYP-D3(BJ), by up to 0.42 eV. The relaxed Ni(OH)⁻ is taken as the triplet in every method. ωB97M-V is 0.42 eV from CCSD(T) for this value, so the main value is unsure.", "ωB97M-V": 2.39, "PBE0-D3(BJ)": 2.33, "r²SCAN-D4": 2.44, "B2GP-PLYP-D3(BJ)": 2.61, "CCSD(T)": 2.81}, {"member": "e⁻ + Ni(EtCp)(OH) → Ni(OH)⁻ + EtCp (X = EtCp, ethylcyclopentadienyl)", "note": "The methods disagree on the spin of Ni(OH)⁻: the singlet is lower in B2GP-PLYP-D3(BJ), by up to 0.42 eV. The relaxed Ni(OH)⁻ is taken as the triplet in every method.", "ωB97M-V": 2.42, "PBE0-D3(BJ)": 2.35, "r²SCAN-D4": 2.46, "B2GP-PLYP-D3(BJ)": 2.62}, {"member": "e⁻ + NiF(OH) → Ni(OH)⁻ + F (X = F)", "note": "The methods disagree on the spin of Ni(OH)⁻: the singlet is lower in B2GP-PLYP-D3(BJ), by up to 0.42 eV. The relaxed Ni(OH)⁻ is taken as the triplet in every method.", "ωB97M-V": 4.11, "PBE0-D3(BJ)": 3.98, "r²SCAN-D4": 4.14, "B2GP-PLYP-D3(BJ)": 4.29, "CCSD(T)": 4.17}, {"member": "e⁻ + NiCl(OH) → Ni(OH)⁻ + Cl (X = Cl)", "note": "The methods disagree on the spin of Ni(OH)⁻: the singlet is lower in B2GP-PLYP-D3(BJ), by up to 0.42 eV. The relaxed Ni(OH)⁻ is taken as the triplet in every method.", "ωB97M-V": 3.21, "PBE0-D3(BJ)": 3.17, "r²SCAN-D4": 3.3, "B2GP-PLYP-D3(BJ)": 3.34, "CCSD(T)": 3.2}, {"member": "e⁻ + Ni(OH)2 → Ni(OH)⁻ + OH (X = OH, hydroxo)", "note": "The methods disagree on the spin of Ni(OH)⁻: the singlet is lower in B2GP-PLYP-D3(BJ), by up to 0.42 eV. The relaxed Ni(OH)⁻ is taken as the triplet in every method.", "ωB97M-V": 3.05, "PBE0-D3(BJ)": 2.95, "r²SCAN-D4": 3.05, "B2GP-PLYP-D3(BJ)": 3.26, "CCSD(T)": 3.14}, {"member": "e⁻ + Ni(OH)(acac) → Ni(OH)⁻ + acac (X = acac, acetylacetonato)", "note": "The methods disagree on the spin of Ni(OH)⁻: the singlet is lower in B2GP-PLYP-D3(BJ), by up to 0.42 eV. The relaxed Ni(OH)⁻ is taken as the triplet in every method.", "ωB97M-V": 3.15, "PBE0-D3(BJ)": 3.1, "r²SCAN-D4": 3.23, "B2GP-PLYP-D3(BJ)": 3.52}, {"member": "e⁻ + Ni(OH)(hfac) → Ni(OH)⁻ + hfac (X = hfac, hexafluoroacetylacetonato)", "note": "The methods disagree on the spin of Ni(OH)⁻: the singlet is lower in B2GP-PLYP-D3(BJ), by up to 0.42 eV. The relaxed Ni(OH)⁻ is taken as the triplet in every method.", "ωB97M-V": 3.35, "PBE0-D3(BJ)": 3.31, "r²SCAN-D4": 3.44, "B2GP-PLYP-D3(BJ)": 3.78}, {"member": "e⁻ + Ni(OH)(Me-amd) → Ni(OH)⁻ + Me-amd (X = Me-amd, N,N'-dimethylacetamidinato)", "note": "The methods disagree on the spin of Ni(OH)⁻: the singlet is lower in B2GP-PLYP-D3(BJ), by up to 0.42 eV. The relaxed Ni(OH)⁻ is taken as the triplet in every method.", "ωB97M-V": 2.65, "PBE0-D3(BJ)": 2.56, "r²SCAN-D4": 2.6, "B2GP-PLYP-D3(BJ)": 3.03}, {"member": "e⁻ + Ni(OH)(iPr-amd) → Ni(OH)⁻ + iPr-amd (X = iPr-amd, N,N'-diisopropylacetamidinato)", "note": "The methods disagree on the spin of Ni(OH)⁻: the singlet is lower in B2GP-PLYP-D3(BJ), by up to 0.42 eV. The relaxed Ni(OH)⁻ is taken as the triplet in every method.", "ωB97M-V": 2.75, "PBE0-D3(BJ)": 2.67, "r²SCAN-D4": 2.71, "B2GP-PLYP-D3(BJ)": 3.14}, {"member": "e⁻ + Ni(OH)(dmap) → Ni(OH)⁻ + dmap (X = dmap, 1-dimethylamino-2-propoxo)", "note": "The methods disagree on the spin of Ni(OH)⁻: the singlet is lower in B2GP-PLYP-D3(BJ), by up to 0.42 eV. The relaxed Ni(OH)⁻ is taken as the triplet in every method.", "ωB97M-V": 3.46, "PBE0-D3(BJ)": 3.24, "r²SCAN-D4": 3.29, "B2GP-PLYP-D3(BJ)": 3.88}, {"member": "e⁻ + Ni(OH)(dmamp) → Ni(OH)⁻ + dmamp (X = dmamp, 1-dimethylamino-2-methyl-2-propoxo)", "note": "The methods disagree on the spin of Ni(OH)⁻: the singlet is lower in B2GP-PLYP-D3(BJ), by up to 0.42 eV. The relaxed Ni(OH)⁻ is taken as the triplet in every method.", "ωB97M-V": 3.46, "PBE0-D3(BJ)": 3.23, "r²SCAN-D4": 3.28, "B2GP-PLYP-D3(BJ)": 3.89}], "agreement": {"margin": 0.05, "all methods": {"on_each_member's_sign": {"agree": 12, "disagree": 0}, "on_each_pair's_order": {"agree": 56, "disagree": 3, "too_close_to_tell": 7}}, "PBE0-D3(BJ) against ωB97M-V": {"on_each_member's_sign": {"agree": 12, "disagree": 0}, "on_each_pair's_order": {"agree": 61, "disagree": 2, "too_close_to_tell": 3}, "mean_difference": -0.0975, "mean_absolute_difference_as_percent_of_the_mean_size": 3.2, "mean_absolute_difference_in_changes_between_members_as_percent_of_their_mean_size": 11.3}, "r²SCAN-D4 against ωB97M-V": {"on_each_member's_sign": {"agree": 12, "disagree": 0}, "on_each_pair's_order": {"agree": 58, "disagree": 2, "too_close_to_tell": 6}, "mean_difference": -0.000833, "mean_absolute_difference_as_percent_of_the_mean_size": 2.4, "mean_absolute_difference_in_changes_between_members_as_percent_of_their_mean_size": 16.9}, "B2GP-PLYP-D3(BJ) against ωB97M-V": {"on_each_member's_sign": {"agree": 12, "disagree": 0}, "on_each_pair's_order": {"agree": 61, "disagree": 1, "too_close_to_tell": 4}, "mean_difference": 0.297, "mean_absolute_difference_as_percent_of_the_mean_size": 9.8, "mean_absolute_difference_in_changes_between_members_as_percent_of_their_mean_size": 21.6}, "CCSD(T) against ωB97M-V": {"on_each_member's_sign": {"agree": 5, "disagree": 0}, "on_each_pair's_order": {"agree": 9, "disagree": 0, "too_close_to_tell": 1}, "mean_difference": 0.19, "mean_absolute_difference_as_percent_of_the_mean_size": 6.4, "mean_absolute_difference_in_changes_between_members_as_percent_of_their_mean_size": 28.3}}}]}